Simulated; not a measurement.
{"formula": "La3AgSiS7", "space_group": "P6_3", "property": "point defect", "of": {"defect": "Si vacancy"}, "method": {"name": "r²SCAN supercell at one k-point, searched from several starting structures in PBEsol, corrected for its size, and set against HSE06's band edges", "program": "VASP 6.6.1, with our DFT code for the band edges and the permittivity, and pydefect 0.10.1 for the correction"}, "notes": ["Charges from +2 to −4 were calculated, in a supercell of 48 atoms whose images lie 10.5 Å apart. There, at one mean-value k-point, away from Γ, VASP relaxed 46 defect structures with PBEsol, and then, with r²SCAN, the best at each charge that the defect held. A relaxation stops, often at its first step in the second functional, once it is predicted to gain under 4 meV more in the first or 8 meV in the second, and that gain is counted. One that runs out of steps may have up to 50 meV left. The size correction (after Kumagai and Oba) uses a static permittivity of 14.9 to 15.6 by axis.", "At a charge of −2 or above, the vacancy's holes can bond the anions around it in many ways. So further starting structures brought those anions together, or moved one towards the empty site. The most promising new structures, if any, were also relaxed in r²SCAN, and count where it finds them clearly lower. A still lower one isn't ruled out. Much of the conduction-band bottom lies on La, whose 4f levels r²SCAN misplaces, so the defect's levels are less sure than usual.", "The remaining notes are on the crystal's structure and ground state.", "r²SCAN puts Cu's and Ag's filled d levels too high, so such a compound's gap is typically 0.6 to 1.1 eV too narrow, and can close."], "caution": "Some of these results are doubtful; see the notes after them.", "values": {"host_band_gap_eV": 2.8, "stable_charges": [2, 1, 0, -2, -4], "further_charges_may_be_stable": true, "transition_levels": [{"charges": "+2/+1", "above_valence_band_eV": 1.17, "below_conduction_band_eV": 1.63}, {"charges": "+1/0", "above_valence_band_eV": 1.18, "below_conduction_band_eV": 1.62}, {"charges": "0/-2", "above_valence_band_eV": 1.47, "below_conduction_band_eV": 1.33}, {"charges": "-2/-4", "above_valence_band_eV": 2.02, "below_conduction_band_eV": 0.78}], "formation_energy_with_fermi_level_at_valence_band_top_eV": {"+2": -0.15, "+1": 1.02, "0": 2.19, "-2": 5.12, "-4": 9.16}, "formation_energy_with_fermi_level_in_mid_gap_eV": 2.19, "growth_for_these_energies": {"favours_the_defect": "most", "chemical_potentials_from_elements_at_0_K_eV": {"Si": -2.77}, "in_equilibrium_with": ["solid AgS₂ (structure by analogy)", "solid LaS₂ from the Materials Project", "solid Ag₈SiS₆ from the Materials Project"]}, "opposite_growth": {"chemical_potentials_from_elements_at_0_K_eV": {"Si": 0.0}, "in_equilibrium_with": ["elemental Si"], "adds_to_formation_energy_eV": 2.77}, "unpaired_electrons": {"+2": 0, "+1": 1, "0": 0, "-2": 0, "-4": 0}, "capture_of_a_carrier": {"charge_before": 1, "captures": "electron", "zero_phonon_line_eV": 1.62, "relaxation_energy_eV": 0.67, "mean_phonon_energy_meV": 23, "huang_rhys_factor": 28.9, "classical_barrier_to_nonradiative_capture_eV": 0.34, "emission_peak_if_radiative_eV": 0.95, "emission_width_at_300_K_eV": 0.45}}, "structure": {"cell": {"a": 10.497, "c": 5.817}, "sites": [["Ag", "2a", 0, 0, 0], ["La", "6c", 0.121, 0.3596, 0.0363], ["Si", "2b", "1/3", "2/3", 0.6251], ["S", "2b", "1/3", "2/3", 0.2638], ["S", "6c", 0.0868, 0.2637, 0.5243], ["S", "6c", 0.1194, 0.5935, 0.7659]], "relaxed_in": "r²SCAN", "starting_structure": "a measured one from the Crystallography Open Database"}, "ground_state": {"method": "r²SCAN", "program": "our DFT code", "energy_above_hull_meV_per_atom": 0, "magnetic_order": "none"}, "notes_on_the_results": {"notes": ["Aligned by the mean electrostatic potential, HSE06's valence-band top lies 0.38 eV below r²SCAN's, and its conduction-band bottom 0.16 eV above r²SCAN's, whose gap is 2.26 eV with the supercell's settings. Unless it is said below, a deep level stays put while those edges move, so its depth changes by that edge's shift.", "The level (0/−2) is where those two charges cross, but the charge −1 may be stable between them, since its hole might trap itself in so polar a crystal, and no distortion that would trap it was calculated. The charge of 0 may not be stable at all, since the state at a charge of −1 may lie lower. The level (−2/−4) takes more than one electron at once (negative U), and there the charge −3 lies 0.32 eV higher with its hole self-trapped (and its self-interaction taken out).", "At a charge of −4, its 4 nearest S (at first 2.10 to 2.14 Å away) move about 0.25 Å outwards. At a charge of −2, one S atom nearby moves 1.4 Å, and then has 1 S at 2.08 Å. At a charge of 0, one S atom nearby moves 1.8 Å, into the empty site, and then has 2 S at 2.06 Å. At a charge of +1, with one unpaired electron and 80% of the atoms' spin on two S, one S atom nearby moves 2.0 Å, into the empty site, and then has 2 S at 2.03 to 2.07 Å. At a charge of +2, one S atom nearby moves 2.1 Å, into the empty site, and then has 3 S at 2.03 to 2.09 Å.", "At a charge of +1 the defect can capture an electron from the conduction-band bottom, which frees 1.62 eV. The atoms then move, by 4.2 amu^½ Å in mass-weighted distance, and give 0.67 eV to phonons, so the emission peaks at 0.95 eV. Of that relaxation, 0.16 eV is the correction for the cell's size, mostly for the ions' polarisation beyond it. The motion and its forces are only those within the cell. By the forces that set off that motion, the phonons' mean energy is 23 meV, and so the Huang–Rhys factor is 29. That makes the band 0.29 eV wide at half its height in the cold, and 0.45 eV at 300 K. The two states' parabolas cross 0.34 eV up, which is the classical barrier to capture without light. Any error in HSE06's gap passes into these energies. Stiff modes rule the phonons' mean energy, so the Huang–Rhys factor is a lower bound. In our tests in GaN, this method's emission peaks were 0.15 to 0.9 eV too low.", "These further numbers aren't settled. A state at a charge of −1 isn't counted, since this method can't put a further, loosely held hole on the same footing as the trapped first one. If it is counted, then by r²SCAN's own states, at +2, +1, 0, −1, −2, −3 and −4, without the trapped one, the metastable (−1/−2) lies 1.15 eV above the valence-band top.", "With the Fermi level at the valence-band top, the formation energy is 7.47 eV at a charge of −3. By these runs that charge is never stable.", "With the Fermi level less than 0.07 eV above the valence-band top, or less than 0.51 eV below the conduction-band bottom, its energy is below zero, so it would form until it had pushed the Fermi level back.", "The size correction reaches 2.6 eV, so the energy at a charge of −4 is less sure. The charge +1 is stable by only 0.01 eV, which is within this method's error, so it may not be stable at all. At a charge of +2 it has in effect become S on Si's site beside a vacancy of S. No barrier to that change was calculated, so a plain vacancy may persist, with other levels. Only the nearest neighbours are listed, so longer bonds may be left out. HSE06 often makes so wide a gap too narrow, by a few tenths of an eV or, in the widest, by over 2 eV, so levels may lie further from one edge or both than is given, and one just inside the true gap may be missed. The edges' error also passes into the formation energies of charged states, and of those with a shallow or localised carrier."], "on_the_method": {"known_error": "This sort of defect wasn't checked systematically, but donors' levels deeper than 0.1 eV were 0.4 eV from measured ones on average, and anion vacancies' 0.6 eV; formation energies were 0.5 eV off for Schottky and Frenkel pairs, nearly all in halides, and a like calculation of neutral oxygen vacancies was 0.8 eV off."}}, "run_times": {"this_property": ["Our DFT code, r²SCAN single point (24 atoms, 36 k-points): 22 s on 4 vCPUs (AMD EPYC).", "Our DFT code, HSE06 single point with band energies (24 atoms, 36 k-points, bands at 2 k-points): 3.0 min on 32 vCPUs (AMD EPYC).", "Our DFT code, r²SCAN single point with band energies (24 atoms, 45 k-points, bands at 4 k-points): 31 s on 4 vCPUs (AMD EPYC).", "Our DFT code, r²SCAN DFPT Γ-point phonons, permittivity and Born charges with their ground state (24 atoms, 45 k-points, further k-points of its own for the field's response): 2.6 min on 16 vCPUs (AMD EPYC).", "pydefect, finite-size charge corrections, 52 runs: 2 to 4 s each on 4 vCPUs, summing to 2.2 min.", "Its runs, timed or not, include those on the perfect crystal, and any on an element, but not those behind its hull of competing phases."]}}